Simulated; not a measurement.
{"formula": "Ga2AlCrS6", "space_group": "C2/c", "property": "phonon spectrum", "method": {"name": "harmonic phonons by finite displacements in r²SCAN", "program": "The DFT code for the forces and phonopy 4.13 for the interpolation, with our own scripts for the force constants and sums", "known_error": "In our tests of r²SCAN on magnetic insulators, mostly with a U, the highest optical frequency at Γ, without any longitudinal shift, was typically 1% from the measured one and at worst 35% (17 crystals), and the entropy, which lacks the spins' part, up to 22% too low (4)."}, "notes": ["The force constants are from frozen waves at 6 distinct wavevectors, on a superlattice that is at least 12 Å across.", "The LO–TO splitting is from Born charges and ε∞ found by perturbation theory with PBEsol+U, on the crystal as relaxed in PBEsol+U, with a U of 2.8 eV on Cr, so the longitudinal modes and the highest frequency are less sure than the rest.", "The optical frequencies at Γ are without the shift of the longitudinal modes.", "The sums over the modes are given whether or not the crystal survives to each temperature, and leave out anharmonicity, thermal expansion and the spins' part.", "An instability between the calculated wavevectors could be missed, as could a weak one to a uniform strain.", "The Debye temperature is that of a Debye spectrum with the same mean frequency, and can lie far from the usual one, which rests on the sound waves.", "The dispersion's lines are in the reciprocal axes of the conventional cell, and run from Γ up to the wave that doubles the primitive cell. A point with * is interpolated, which is least sure for the lowest branches, and can make a real mode imaginary. At ζ = 0 the longitudinal modes have their shift for that direction.", "Wavevectors q are in the reciprocal axes of the conventional cell.", "The remaining notes are on the crystal's structure and ground state.", "r²SCAN can choose the wrong magnetic order, or give one to a crystal that really has none."], "caution": "The crystal's structure or ground state is in some doubt; see the notes after the results.", "values": {"has_imaginary_modes": false, "highest_frequency_cm-1": 431, "optical_frequencies_at_gamma_cm-1": [90, 91, 91, 93, 110, 112, 118, 122, 123, 124, 133, 137, 143, 151, 152, 155, 179, 189, 192, 195, 200, 218, 230, 244, 245, 246, 253, 255, 263, 271, 272, 281, 289, 293, 293, 317, 318, 321, 325, 331, 338, 341, 346, 346, 356, 360, 366, 378, 380, 387, 388, 394, 394, 398, 403, 404, 404], "highest_longitudinal_frequency_at_gamma_cm-1": 431, "frequencies_at_zone_boundary_cm-1": {"q = (1/2, 1/2, 0)": [64, 64, 75, 76, 84, 94, 97, 114, 116, 121, 122, 129, 130, 131, 136, 146, 147, 154, 161, 164, 174, 190, 192, 206, 209, 222, 234, 245, 246, 259, 260, 260, 262, 281, 285, 292, 293, 298, 312, 314, 325, 327, 336, 336, 345, 350, 352, 356, 368, 374, 376, 387, 389, 389, 391, 400, 400, 404, 405, 430], "q = (1, 0, 0)": [66, 69, 77, 81, 90, 90, 100, 103, 116, 119, 123, 123, 125, 133, 142, 149, 159, 159, 161, 178, 179, 192, 192, 212, 217, 219, 220, 221, 236, 242, 259, 261, 279, 282, 285, 285, 289, 297, 314, 318, 321, 329, 335, 335, 336, 352, 353, 365, 376, 376, 380, 387, 387, 394, 395, 398, 401, 401, 417, 420], "q = (1/2, 1/2, 1/2)": [80, 83, 89, 90, 99, 103, 104, 108, 112, 116, 122, 122, 132, 133, 136, 146, 147, 150, 158, 159, 177, 181, 189, 194, 220, 225, 232, 240, 241, 251, 254, 256, 272, 273, 286, 287, 288, 299, 312, 317, 325, 328, 333, 341, 349, 351, 357, 366, 372, 375, 376, 378, 386, 391, 397, 398, 402, 403, 405, 416], "q = (1, 0, 1/2)": [80, 80, 92, 92, 100, 100, 109, 109, 118, 118, 122, 122, 133, 133, 138, 138, 148, 148, 154, 154, 181, 181, 201, 201, 225, 225, 231, 231, 247, 247, 255, 255, 273, 273, 281, 281, 288, 288, 312, 312, 328, 328, 336, 336, 350, 350, 367, 367, 376, 376, 382, 382, 391, 391, 395, 395, 403, 403, 411, 411], "q = (0, 0, 1/2)": [84, 84, 86, 86, 92, 92, 102, 102, 112, 112, 121, 121, 133, 133, 139, 139, 152, 152, 154, 154, 174, 174, 189, 189, 229, 229, 245, 245, 249, 249, 261, 261, 273, 273, 285, 285, 294, 294, 304, 304, 327, 327, 340, 340, 351, 351, 359, 359, 372, 372, 376, 376, 387, 387, 396, 396, 398, 398, 414, 414]}, "dispersion_cm-1": {"(ζ, 0, 0)": {"ζ = 0": [0, 0, 0, 90, 91, 93, 101, 110, 112, 118, 122, 123, 124, 135, 137, 143, 152, 155, 159, 179, 189, 195, 196, 200, 218, 230, 244, 245, 246, 253, 255, 267, 271, 274, 281, 289, 293, 293, 317, 318, 321, 325, 331, 338, 346, 346, 347, 359, 366, 378, 378, 380, 388, 389, 394, 394, 398, 403, 404, 416], "ζ = 1/2*": [46, 47, 84, 84, 90, 91, 97, 106, 110, 116, 121, 122, 128, 131, 138, 145, 149, 161, 162, 174, 185, 193, 197, 206, 217, 222, 229, 238, 244, 255, 256, 257, 275, 278, 283, 289, 292, 295, 311, 317, 323, 329, 330, 338, 341, 348, 352, 364, 370, 376, 380, 383, 389, 390, 392, 397, 402, 403, 409, 418], "ζ = 1": [66, 69, 77, 81, 90, 90, 100, 103, 116, 119, 123, 123, 125, 133, 142, 149, 159, 159, 161, 178, 179, 192, 192, 212, 217, 219, 220, 221, 236, 242, 259, 261, 279, 282, 285, 285, 289, 297, 314, 318, 321, 329, 335, 335, 336, 352, 353, 365, 376, 376, 380, 387, 387, 394, 395, 398, 401, 401, 417, 420]}, "(0, ζ, 0)": {"ζ = 0": [0, 0, 0, 90, 91, 91, 95, 110, 112, 118, 122, 123, 124, 133, 137, 143, 151, 152, 155, 179, 190, 192, 195, 200, 218, 230, 244, 245, 246, 253, 255, 263, 271, 272, 282, 289, 293, 298, 317, 321, 325, 328, 331, 341, 346, 346, 347, 356, 360, 366, 378, 381, 387, 388, 394, 398, 403, 403, 404, 431], "ζ = 1/2*": [48, 63, 81, 85, 86, 89, 94, 105, 109, 116, 119, 120, 136, 136, 143, 153, 153, 156, 157, 170, 173, 186, 196, 204, 204, 223, 238, 239, 245, 253, 258, 262, 266, 283, 285, 290, 292, 299, 313, 318, 322, 329, 336, 338, 341, 349, 353, 354, 370, 371, 377, 386, 389, 390, 393, 397, 401, 402, 410, 430], "ζ = 1": [66, 69, 77, 81, 90, 90, 100, 103, 116, 119, 123, 123, 125, 133, 142, 149, 159, 159, 161, 178, 179, 192, 192, 212, 217, 219, 220, 221, 236, 242, 259, 261, 279, 282, 285, 285, 289, 297, 314, 318, 321, 329, 335, 335, 336, 352, 353, 365, 376, 376, 380, 387, 387, 394, 395, 398, 401, 401, 417, 420]}, "(0, 0, ζ)": {"ζ = 0": [0, 0, 0, 90, 91, 93, 93, 110, 112, 118, 122, 123, 124, 133, 137, 143, 151, 152, 155, 179, 189, 193, 195, 200, 218, 230, 244, 245, 246, 253, 255, 264, 271, 272, 281, 289, 293, 293, 318, 319, 321, 325, 331, 338, 345, 346, 346, 356, 366, 378, 378, 380, 388, 394, 394, 394, 398, 403, 404, 425], "ζ = 1/4*": [50, 52, 85, 86, 91, 95, 100, 106, 113, 114, 119, 123, 128, 133, 134, 138, 142, 150, 156, 172, 177, 177, 196, 202, 228, 238, 242, 242, 248, 250, 257, 267, 268, 273, 277, 289, 293, 299, 302, 311, 327, 330, 336, 338, 344, 350, 353, 359, 369, 374, 377, 382, 389, 389, 395, 396, 398, 400, 402, 423], "ζ = 1/2": [84, 84, 86, 86, 92, 92, 102, 102, 112, 112, 121, 121, 133, 133, 139, 139, 152, 152, 154, 154, 174, 174, 189, 189, 229, 229, 245, 245, 249, 249, 261, 261, 273, 273, 285, 285, 294, 294, 304, 304, 327, 327, 340, 340, 351, 351, 359, 359, 372, 372, 376, 376, 387, 387, 396, 396, 398, 398, 414, 414]}}, "density_of_states": {"bin_width_cm-1": 25, "percent_of_modes": [0, 0, 2, 8, 9, 9, 6, 5, 3, 7, 7, 8, 5, 8, 7, 12, 6, 0]}, "mean_frequency_cm-1": 247, "mean_frequency_by_element_cm-1": {"Ga": 182, "Al": 272, "Cr": 232, "S": 266}, "debye_temperature_of_the_mean_frequency_K": 473, "widest_gap_cm-1": 0, "zero_point_energy_meV_per_atom": 45.9, "vibrational_free_energy_meV_per_atom": {"50 K": 46, "100 K": 44, "200 K": 31, "298 K": 9, "600 K": -98, "1000 K": -298}, "vibrational_entropy_J_per_K_mol_atoms": {"50 K": 1.7, "100 K": 6.7, "200 K": 17.1, "298 K": 25.3, "600 K": 41.5, "1000 K": 54.0}, "isochoric_heat_capacity_J_per_K_mol_atoms": {"50 K": 4.1, "100 K": 10.9, "200 K": 18.9, "298 K": 21.8, "600 K": 24.1, "1000 K": 24.6}, "isochoric_specific_heat_at_298_K_J_per_g_K": 0.531, "mean_on_site_force_constant_N_per_m": {"Ga": 181, "Al": 132, "Cr": 188, "S": 156}, "rms_displacement_along_one_axis_at_298_K_Å": {"Ga": 0.084, "Al": 0.087, "Cr": 0.073, "S": 0.09}, "rms_displacement_along_one_axis_at_0_K_Å": {"Ga": 0.042, "Al": 0.053, "Cr": 0.041, "S": 0.051}, "rms_displacement_by_axis_at_298_K_Å": {"Ga": {"a": 0.087, "b": 0.083, "c": 0.082}, "Al": {"a": 0.091, "b": 0.088, "c": 0.083}, "Cr": {"a": 0.077, "b": 0.072, "c": 0.07}, "S": {"a": 0.098, "b": 0.087, "c": 0.081}}}, "structure": {"cell": {"a": 11.611, "b": 10.672, "c": 6.2, "beta": 100.48}, "sites": [["Ga", "8f", 0.1836, 0.0939, 0.3001], ["Al", "4e", 0, 0.7604, 0.25], ["Cr", "4e", 0, 0.4113, 0.25], ["S", "8f", 0.1099, 0.413, 0.6221], ["S", "8f", 0.1199, 0.2649, 0.1018], ["S", "8f", 0.1282, 0.0893, 0.63]], "relaxed_in": "r²SCAN", "starting_structure": "a calculated one from the Alexandria database"}, "ground_state": {"method": "r²SCAN", "program": "dft", "energy_above_hull_meV_per_atom": 40, "magnetic_order": "antiferromagnetic"}, "notes_on_the_results": {"notes": ["The zone's boundary is listed only where a wave doubles the cell. The softest mode there has 48% of its kinetic energy on Ga and 45% on S. S moves furthest.", "The spectrum has no gap wider than 6 cm⁻¹.", "The forces are those of its calculated antiferromagnetic order at 0 K.", "The remaining notes are on the crystal's structure and ground state.", "Without a U, the gap in r²SCAN of a compound with moments on an open d shell can be several times too narrow."]}, "run_times": {"this_property": ["r²SCAN single point, 139 runs (spin-polarised): from 25 s (40 atoms, 32 k-points) to 1.9 min (80 atoms, 16 k-points) on 16 vCPUs, summing to 2.2 h.", "PBEsol+U single point, 2 runs (40 atoms, spin-polarised): 11 s (16 k-points) and 19 s (54 k-points) on 16 vCPUs (AMD EPYC).", "PBEsol+U relaxation (40 atoms, 16 k-points, spin-polarised, 6 steps): 19 s on 16 vCPUs (AMD EPYC).", "PBEsol+U single point with band energies, 3 runs (40 atoms, 54 k-points, spin-polarised): from 19 s (bands at 10 k-points) to 48 s (bands at 63 k-points) on 16 vCPUs (AMD EPYC), summing to 98 s.", "PBEsol+U DFPT permittivity and Born charges with their ground state (40 atoms, 45 k-points, further k-points of its own for the field's response, spin-polarised): 3.5 min on 16 vCPUs (AMD EPYC).", "phonopy, phonon spectrum and thermal properties from given force constants (20 atoms): 5 s on 4 vCPUs (AMD EPYC).", "phonopy, phonon density of states from given force constants (20 atoms): 3 s on 4 vCPUs (AMD EPYC).", "phonopy, phonon dispersion from given force constants (20 atoms): 2 s on 4 vCPUs (AMD EPYC).", "Together these used 37 vCPU-hours."]}}